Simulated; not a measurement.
{"material": "amorphous SiO₂/largely crystalline HfO₂ with an oxide layer of 75% Po and 25% Lu", "family": "dipole layers between amorphous silica and largely crystalline hafnia", "design": {"dopant": "Lu", "codopant": "Po", "share": 75}, "added_cations_1e14_per_cm2": {"Lu": 1.81, "Po": 5.44}, "method": "Learned potentials made this structure. NEP89 quenched the two films, and PET-MAD relaxed them, and then, with every mass set to 25 u, melted the middle of the stack at 5000 K, held it at 3200 K for 4.5 ps, cooled it to 1400 K in 9 ps and then to 100 K, and relaxed it. r²SCAN at 500 eV (PAW, Γ point, dipole correction) then relaxed it for up to 12 steps, towards 0.12 eV/Å. Atoms tagged 0 stayed where the potentials put them, and those tagged 2 moved as one body. The undoped stacks' and crystalline oxides' values were calculated beforehand in the DFT code, with the same PAW files. A threshold shift is the vacuum step of a blank, which is the same stack with a layer of HfO₂, less this stack's.", "check_against_measurements": "This method missed its check: for six elements, differences between mean shifts were 0.32 V off, where 0.25 was allowed and predicting no change gives 0.44. That supports a large change's direction, and not its size. The other quantities are unchecked. No measured shift was compared for Lu. No measured shift was compared for Po.", "limits": "There is no silicon channel, gate metal or fixed charge, and the layer was put at the interface by hand. The potentials have no explicit long-range electrostatics. PET-MAD's energies favour large dipoles more than r²SCAN's do, so it probably exaggerates differences between layers. The slab's free faces can set its gap. The melt's height is fixed by an assumed volume for each oxide, which the added thickness mostly repeats.", "note": "This is one small glass. Its step scatters from glass to glass by 0.6 to 1.2 V, depending on the layer, so only the mean of many is a prediction. A state's shares are as the DFT code divides it among the atoms, and another division would give other shares.", "zero_of_the_shifts": "The blank only adds HfO₂ to HfO₂, which should shift nothing, yet its vacuum step lies 0.26 ± 0.05 V from that of the stack with no layer, for an unknown cause. So the zero of these shifts is unsure by about that much, and those from the blank were mostly more negative than the measured ones.", "threshold_shift_of_all_cells_V": {"mean": -0.796, "standard_error": 0.071, "cells": 125, "mean_from_the_stack_with_no_layer": -0.527}, "r2SCAN": {"vacuum_step_hafnia_less_silica_eV": -1.466, "slab_gap_eV": 2.981, "highest_filled_state_shares": {"O": 0.96, "Si": 0.0, "Hf": 0.04, "Po": 0.0, "Lu": 0.0}, "lowest_empty_state_shares": {"O": 0.47, "Si": 0.01, "Hf": 0.04, "Po": 0.49, "Lu": 0.0}, "threshold_shift_V": 0.412, "largest_force_left_eV_per_angstrom": 0.042, "dopants": {"Lu": {"effective_coordination_number": 5.38, "oxygen_bond_angstrom": 2.237, "share_of_its_oxygens_on_Si": 0.27, "share_of_its_oxygens_on_Hf": 0.73}, "Po": {"effective_coordination_number": 3.66, "oxygen_bond_angstrom": 2.096, "share_of_its_oxygens_on_Si": 0.11, "share_of_its_oxygens_on_Hf": 0.74}}, "Si_O_Si_bridges": 44, "oxygens_on_one_Si": 8, "O_O_bonds": 0}, "structure_from_the_learned_potentials": {"cell_angstrom": [10.5, 10.5, 30.0], "elements": "O Si O O O Si Si Si Si O O Si O O Si O O Si O O O Si O O O O O Si Si Si O O O O O Si O Si O Si O O O Si Si O O O Si Si O O Si O Si O O O O O O Si O O Si O O O O O O Si Hf O O Hf O Hf O Hf O O Hf O Hf O O O O O Hf Hf Hf O O Hf O O O Hf O Hf O Hf O O O O Hf Hf Hf Hf O Hf O O O Hf O O O O O Hf O Hf O O O O Hf O O O O Hf O O O O O Hf O O O Po O Po O O Lu O O O O O Po O Po Po Po Lu O O O O O", "tags": "00010110100001111010110111100011010001011100000110011110100001100101011122221121112222111111222122112222111122111222211221212211111221112122221111111111111111111111111", "positions_angstrom": [[9.705, 2.914, 5.56], [5.353, 4.503, 6.971], [2.316, 9.972, 6.084], [9.974, 3.18, 12.732], [0.91, 6.389, 7.9], [10.281, 6.863, 11.048], [4.223, 8.371, 13.175], [0.956, 6.766, 6.301], [3.176, 5.645, 14.347], [6.154, 0.969, 8.166], [7.594, 1.298, 5.998], [10.492, 2.656, 8.71], [0.578, 3.699, 7.615], [6.693, 8.771, 9.647], [4.035, 3.771, 9.6], [1.306, 6.951, 10.392], [2.052, 10.408, 10.762], [9.18, 1.547, 6.336], [5.229, 0.073, 10.618], [6.654, 5.392, 6.591], [7.775, 3.991, 11.452], [2.494, 0.455, 12.261], [1.204, 1.643, 9.088], [8.257, 1.524, 11.48], [10.252, 6.863, 12.636], [7.507, 9.655, 11.841], [9.591, 5.544, 10.374], [7.882, 5.614, 7.597], [3.874, 9.891, 6.621], [2.011, 6.292, 9.086], [1.324, 0.934, 13.248], [7.179, 6.435, 10.643], [5.508, 2.968, 6.454], [5.619, 1.721, 16.13], [10.183, 0.298, 5.987], [0.75, 9.684, 6.55], [4.953, 0.424, 5.918], [7.829, 7.639, 9.748], [9.308, 1.839, 7.935], [4.21, 3.18, 12.587], [9.996, 10.47, 10.474], [3.502, 6.947, 13.394], [0.666, 5.363, 5.478], [6.073, 1.426, 6.6], [3.725, 6.947, 6.783], [9.153, 5.271, 6.752], [5.13, 4.514, 8.592], [2.619, 4.71, 9.455], [9.015, 2.943, 11.464], [10.303, 4.247, 6.293], [4.221, 5.457, 6.326], [9.872, 3.1, 10.107], [0.89, 0.114, 9.602], [6.479, 6.586, 20.029], [8.018, 5.092, 10.324], [3.804, 10.355, 8.185], [4.477, 3.933, 11.173], [2.442, 7.147, 5.847], [4.506, 8.368, 6.546], [0.769, 9.697, 8.183], [0.193, 8.203, 6.084], [6.14, 9.312, 11.06], [5.186, 8.315, 11.87], [7.91, 7.113, 8.247], [4.909, 0.551, 9.135], [9.114, 6.946, 19.028], [7.689, 4.542, 8.818], [4.163, 2.135, 9.332], [3.37, 6.848, 8.38], [3.185, 9.635, 13.004], [9.274, 8.022, 10.386], [8.89, 0.038, 11.694], [0.964, 6.477, 24.084], [0.956, 2.475, 22.515], [0.964, 5.0, 22.7], [4.462, 1.223, 24.096], [1.161, 5.806, 19.923], [10.064, 1.752, 17.738], [2.713, 5.326, 24.516], [1.04, 3.849, 19.79], [4.545, 8.792, 18.651], [6.626, 6.331, 14.449], [6.211, 3.886, 22.99], [6.214, 0.075, 24.522], [0.96, 1.22, 24.095], [7.96, 10.254, 22.701], [0.078, 6.429, 17.029], [0.427, 1.952, 15.799], [2.649, 8.532, 16.644], [8.047, 2.059, 14.553], [10.079, 1.702, 14.016], [4.433, 2.23, 20.425], [7.962, 6.476, 24.086], [4.458, 7.724, 22.508], [0.962, 10.255, 22.694], [0.839, 7.614, 20.417], [2.71, 2.517, 24.47], [7.957, 2.476, 22.51], [9.781, 3.836, 20.908], [9.739, 8.368, 17.449], [6.214, 7.766, 24.463], [7.961, 1.225, 24.094], [4.463, 10.251, 22.707], [2.712, 3.884, 22.994], [9.708, 8.758, 20.906], [5.978, 3.781, 20.832], [2.797, 3.489, 20.812], [2.966, 0.511, 17.086], [6.212, 9.138, 22.991], [9.711, 9.141, 22.98], [7.895, 8.084, 20.272], [8.892, 5.33, 17.677], [8.106, 1.521, 17.336], [4.462, 6.471, 24.091], [2.706, 7.769, 24.461], [9.704, 2.52, 24.472], [7.958, 7.726, 22.501], [2.835, 9.706, 18.668], [2.706, 8.539, 20.688], [9.713, 5.331, 24.514], [4.461, 5.0, 22.7], [0.047, 8.485, 15.469], [9.712, 7.771, 24.451], [4.659, 7.678, 20.291], [4.458, 2.472, 22.511], [2.71, 9.137, 22.986], [8.791, 4.781, 15.599], [7.029, 9.778, 15.941], [6.627, 5.329, 17.172], [4.034, 5.666, 15.743], [5.763, 4.899, 19.088], [9.713, 0.076, 24.512], [6.212, 5.325, 24.514], [4.534, 3.136, 18.536], [0.144, 10.284, 17.225], [8.103, 2.713, 20.344], [2.707, 0.074, 24.515], [4.143, 6.125, 19.104], [7.961, 5.003, 22.698], [0.964, 7.725, 22.497], [6.209, 2.517, 24.465], [9.71, 3.888, 22.995], [6.181, 8.994, 20.88], [9.45, 10.476, 13.196], [8.036, 9.283, 18.561], [6.35, 0.972, 14.417], [1.666, 5.824, 14.954], [6.779, 4.434, 15.254], [8.299, 7.354, 16.357], [1.08, 8.46, 18.649], [10.161, 6.506, 14.711], [3.356, 4.244, 13.52], [7.752, 4.214, 19.042], [3.516, 0.621, 19.892], [5.154, 8.791, 14.438], [2.175, 4.451, 17.99], [1.563, 9.944, 15.65], [5.552, 2.843, 13.465], [6.621, 0.355, 17.927], [6.245, 7.779, 15.96], [2.952, 2.743, 17.16], [2.312, 6.36, 17.105], [6.461, 1.472, 19.837], [1.542, 2.101, 18.564], [9.451, 1.505, 19.632], [10.102, 3.798, 18.093], [3.506, 1.738, 12.264]]}, "structure_after_r2SCAN": {"cell_angstrom": [10.5, 10.5, 30.0], "elements": "O Si O O O Si Si Si Si O O Si O O Si O O Si O O O Si O O O O O Si Si Si O O O O O Si O Si O Si O O O Si Si O O O Si Si O O Si O Si O O O O O O Si O O Si O O O O O O Si Hf O O Hf O Hf O Hf O O Hf O Hf O O O O O Hf Hf Hf O O Hf O O O Hf O Hf O Hf O O O O Hf Hf Hf Hf O Hf O O O Hf O O O O O Hf O Hf O O O O Hf O O O O Hf O O O O O Hf O O O Po O Po O O Lu O O O O O Po O Po Po Po Lu O O O O O", "tags": "00010110100001111010110111100011010001011100000110011110100001100101011122221121112222111111222122112222111122111222211221212211111221112122221111111111111111111111111", "positions_angstrom": [[9.705, 2.914, 5.56], [5.353, 4.503, 6.971], [2.316, 9.972, 6.084], [10.128, 3.194, 12.706], [0.91, 6.389, 7.9], [10.318, 6.887, 10.987], [4.339, 8.258, 13.08], [0.956, 6.766, 6.301], [3.349, 5.517, 14.225], [6.154, 0.969, 8.166], [7.594, 1.298, 5.998], [10.492, 2.656, 8.71], [0.578, 3.699, 7.615], [6.78, 8.824, 9.607], [4.034, 3.756, 9.574], [1.344, 6.996, 10.374], [2.119, 10.334, 10.674], [9.18, 1.547, 6.336], [5.255, 0.072, 10.611], [6.654, 5.392, 6.591], [7.879, 4.046, 11.501], [2.576, 0.333, 12.17], [1.204, 1.643, 9.088], [8.348, 1.554, 11.551], [10.318, 6.855, 12.566], [7.529, 9.705, 11.831], [9.629, 5.579, 10.3], [7.882, 5.614, 7.597], [3.874, 9.891, 6.621], [2.011, 6.292, 9.086], [1.396, 0.807, 13.139], [7.23, 6.456, 10.642], [5.508, 2.968, 6.454], [5.85, 1.612, 16.022], [10.183, 0.298, 5.987], [0.75, 9.684, 6.55], [4.953, 0.424, 5.918], [7.871, 7.654, 9.732], [9.308, 1.839, 7.935], [4.3, 3.051, 12.508], [10.04, 10.488, 10.475], [3.678, 6.798, 13.243], [0.666, 5.363, 5.478], [6.073, 1.426, 6.6], [3.725, 6.947, 6.783], [9.153, 5.271, 6.752], [5.13, 4.514, 8.592], [2.622, 4.708, 9.468], [9.103, 2.977, 11.485], [10.303, 4.247, 6.293], [4.221, 5.457, 6.326], [9.887, 3.132, 10.095], [0.917, 0.106, 9.574], [6.785, 6.415, 19.81], [8.06, 5.106, 10.31], [3.804, 10.355, 8.185], [4.543, 3.864, 11.131], [2.442, 7.147, 5.847], [4.506, 8.368, 6.546], [0.769, 9.697, 8.183], [0.193, 8.203, 6.084], [6.196, 9.326, 11.011], [5.27, 8.265, 11.758], [7.91, 7.113, 8.247], [4.909, 0.551, 9.135], [9.416, 6.752, 18.848], [7.689, 4.542, 8.818], [4.146, 2.119, 9.309], [3.37, 6.848, 8.38], [3.245, 9.495, 12.922], [9.311, 8.056, 10.366], [8.946, 0.039, 11.692], [1.317, 6.273, 23.852], [1.308, 2.271, 22.284], [1.316, 4.796, 22.468], [4.814, 1.019, 23.865], [1.515, 5.642, 19.673], [10.387, 1.565, 17.583], [3.066, 5.123, 24.285], [1.387, 3.686, 19.571], [4.878, 8.618, 18.367], [6.914, 6.344, 14.262], [6.564, 3.682, 22.758], [6.566, -0.129, 24.291], [1.313, 1.016, 23.864], [8.312, 10.05, 22.47], [0.33, 6.254, 16.856], [0.65, 1.8, 15.644], [2.946, 8.371, 16.356], [8.175, 2.077, 14.44], [10.202, 1.656, 13.936], [4.77, 2.042, 20.209], [8.315, 6.272, 23.855], [4.811, 7.52, 22.277], [1.314, 10.051, 22.463], [1.198, 7.444, 20.201], [3.063, 2.313, 24.239], [8.31, 2.273, 22.279], [10.117, 3.665, 20.67], [10.028, 8.202, 17.285], [6.567, 7.562, 24.232], [8.314, 1.021, 23.863], [4.816, 10.047, 22.476], [3.064, 3.681, 22.763], [10.066, 8.579, 20.66], [6.314, 3.588, 20.61], [3.145, 3.3, 20.577], [3.255, 0.351, 16.794], [6.564, 8.934, 22.76], [10.064, 8.937, 22.749], [8.23, 7.886, 20.082], [9.177, 5.142, 17.492], [8.444, 1.299, 17.093], [4.815, 6.267, 23.86], [3.058, 7.565, 24.23], [10.057, 2.317, 24.241], [8.31, 7.522, 22.27], [3.162, 9.532, 18.361], [3.049, 8.397, 20.444], [10.066, 5.128, 24.282], [4.814, 4.796, 22.469], [0.264, 8.361, 15.314], [10.065, 7.568, 24.22], [4.989, 7.533, 20.054], [4.811, 2.269, 22.28], [3.063, 8.933, 22.755], [8.983, 4.65, 15.414], [7.29, 9.652, 15.678], [6.85, 5.162, 16.973], [4.283, 5.512, 15.565], [6.051, 4.734, 18.888], [10.066, -0.127, 24.28], [6.565, 5.121, 24.283], [4.855, 2.97, 18.326], [0.508, 10.103, 17.123], [8.435, 2.566, 20.146], [3.06, -0.129, 24.284], [4.43, 5.965, 18.913], [8.314, 4.8, 22.467], [1.317, 7.522, 22.266], [6.562, 2.314, 24.234], [10.063, 3.684, 22.764], [6.519, 8.827, 20.641], [9.504, 10.416, 13.19], [8.335, 9.113, 18.367], [6.545, 0.934, 14.287], [1.863, 5.728, 14.834], [6.968, 4.449, 15.044], [8.542, 7.222, 16.228], [1.468, 8.183, 18.382], [10.329, 6.369, 14.59], [3.43, 4.081, 13.446], [8.036, 4.037, 18.818], [3.905, 0.454, 19.546], [5.265, 8.691, 14.334], [2.468, 4.254, 17.735], [1.803, 9.768, 15.443], [5.649, 2.716, 13.367], [6.955, 0.203, 17.769], [6.497, 7.734, 15.781], [3.287, 2.559, 16.973], [2.533, 6.231, 17.023], [6.795, 1.29, 19.604], [1.874, 1.916, 18.37], [9.719, 1.294, 19.444], [10.406, 3.619, 17.905], [3.597, 1.606, 12.209]]}, "run_times": ["melt and quench of 2 cells with the learned potential PET-MAD, 64 runs (167 atoms): 2,198 to 5,566 s each on 4 vCPUs (AMD EPYC, Intel Xeon).", "r²SCAN relaxation, 126 runs (167 atoms): 464 to 2,508 s each on 16 vCPUs (AMD EPYC, Intel Xeon).", "HSE06 single point, 4 runs (167 atoms): 649 to 1,400 s each on 16 vCPUs (AMD EPYC, Intel Xeon)."]}